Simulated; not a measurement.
{"formula": "W4Ni2C", "space_group": "Fd-3m", "property": "Raman spectrum", "method": {"name": "harmonic modes at Γ, from force constants by perturbation theory in r²SCAN", "program": "The DFT code, with our own scripts for the modes and their symmetries", "known_error": "In our tests on 8 metals, half of 23 measured Raman lines were met within 2.1%, but three were 13 to 15% off."}, "notes": ["The lines' areas aren't calculated.", "The k-points can move a metal's low modes far: in our tests a denser mesh raised one by half in one metal, and made a large imaginary one real in another.", "The values leave out spin–orbit coupling."], "caution": "Some of these results are doubtful; see the notes after them.", "structure": {"origin_choice": 2, "cell": {"a": 11.246}, "sites": [["W", "16c", 0, 0, 0], ["W", "48f", 0.4339, 0.125, 0.125], ["Ni", "32e", 0.208, 0.208, 0.208], ["C", "16d", 0.5, 0.5, 0.5]], "relaxed_in": "r²SCAN", "starting_structure": "a calculated one from the Materials Project"}, "values": {"lines_allowed_by_symmetry": 9, "strongest_line_cm-1": null, "strongest_line_percent_of_area": null, "strongest_line_efficiency_1e-9_per_cm_per_sr": null, "total_efficiency_1e-9_per_cm_per_sr": null, "lines": [{"frequency_cm-1": 111, "symmetry": "T2g", "kinetic_energy_and_motion": "W 88%"}, {"frequency_cm-1": 121, "symmetry": "Eg", "kinetic_energy_and_motion": "W 98%"}, {"frequency_cm-1": 128, "symmetry": "T2g", "kinetic_energy_and_motion": "W 91%"}, {"frequency_cm-1": 150, "symmetry": "A1g", "kinetic_energy_and_motion": "W 98%"}, {"frequency_cm-1": 198, "symmetry": "T2g", "kinetic_energy_and_motion": "W 94%"}, {"frequency_cm-1": 211, "symmetry": "T2g", "kinetic_energy_and_motion": "Ni 76%, W 24%"}, {"frequency_cm-1": 249, "symmetry": "A1g", "kinetic_energy_and_motion": "Ni 98%"}, {"frequency_cm-1": 256, "symmetry": "Eg", "kinetic_energy_and_motion": "Ni 98%"}, {"frequency_cm-1": 267, "symmetry": "T2g", "kinetic_energy_and_motion": "Ni 97%"}], "optical_modes_by_where_symmetry_allows_them": {"Raman": "2A1g + 2Eg + 5T2g", "infrared": "8T1u", "neither Raman nor infrared": "4A2u + 4Eu + 3T1g + 5T2u"}}, "ground_state": {"method": "r²SCAN", "program": "dft", "energy_above_hull_meV_per_atom": 2, "magnetic_order": "none"}, "notes_on_the_results": {"notes": ["In r²SCAN the crystal has no gap, so any laser would be in resonance.", "A separate calculation of its harmonic spectrum, by frozen waves, found no imaginary mode at its own wavevectors."]}, "run_times": {"this_property": ["r²SCAN DFPT Γ-point phonons with their ground state (28 atoms, 7×7×7 k-mesh): 3.0 h on 16 vCPUs (AMD EPYC)."]}}